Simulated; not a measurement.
{"formula": "GeSe2", "space_group": "Fdd2", "property": "surface energy and band edges", "of": {"face": "(0 1 0)", "terminations": ["half a plane of Se, with Ge at 0.46 Å beneath it as cut", "half a plane of Se, with Se at 1.31 Å and Ge at 2.19 Å beneath it as cut"]}, "method": {"name": "r²SCAN+rVV10 on a slab, with HSE06 for the band edges that are marked so", "program": "dft", "known_error": "In our tests on ten faces, ionisation energies were on average 0.4 eV off in HSE06 and 0.8 in r²SCAN, and up to 1.1 and 1.7 too low (MgO), and seven faces' affinities 0.3 and 0.4 eV off on average, and up to 0.9 and 1.2; the surface energy is untested."}, "notes": ["The band edges are the crystal's own, and leave out the face's states in the gap, which either side may hold.", "The cut leaves half of one plane on each side, and a face that ends in a whole plane can have very different values.", "The cut breaks 4.5 Ge–Se (2.36 to 2.37 Å) bonds per nm², for the two new faces together.", "The slab's two sides differ, so its energy and stress are their means, and any pair of numbers is in the order of the terminations.", "The slab is bare and stoichiometric. A learned potential (PET-OMat) chose its cut and starting positions, from which r²SCAN+rVV10 relaxed it, with its middle held. A reconstruction may have been missed.", "The remaining notes are on the crystal's structure and ground state.", "The gap in r²SCAN+rVV10 is typically 20 to 30% too narrow, by our tests."], "caution": "Some of these results are doubtful; see the notes after them.", "structure": {"cell": {"a": 12.382, "b": 23.671, "c": 7.163}, "sites": [["Ge", "8a", 0, 0, 0], ["Ge", "16b", 0.1235, 0.1383, -0.0163], ["Se", "16b", 0.0484, 0.0746, 0.2051], ["Se", "16b", 0.0579, 0.1288, 0.6748], ["Se", "16b", 0.0866, 0.2306, 0.0891]], "relaxed_in": "r²SCAN+rVV10", "starting_structure": "a calculated one from the Materials Project", "slab": {"atoms": 108, "thickness_A": 35.5, "surface_cell": {"a": 7.15, "b": 12.4, "gamma": 90.1}}}, "values": {"mean_surface_energy_J_per_m2": 0.43, "ionisation_energy_eV": [6.56, 6.04], "electron_affinity_eV": [4.73, 4.21], "ionisation_energy_hse06_eV": [6.96, 6.41], "electron_affinity_hse06_eV": [4.47, 3.93], "filled_surface_states_above_valence_top_eV": 0.49, "mean_tensile_surface_stress_averaged_over_directions_N_per_m": 0.3, "outer_atoms_move_out_from_slab_middle_A": [{"Se": 0.71}, {"Se": -0.35}]}, "ground_state": {"method": "r²SCAN+rVV10", "program": "dft", "energy_above_hull_meV_per_atom": 11, "magnetic_order": "none"}, "notes_on_the_results": {"notes": ["Relaxing forms new Se–Se bonds of 2.34 Å.", "It moves Ge atoms by up to 2.5 Å, so the values are of a face that has rearranged, and may no longer end as it was cut.", "Another cut of this face gives 0.41 J/m², as the mean of its two sides.", "The remaining notes are on the crystal's structure and ground state.", "The crystal lies 11 meV per atom above another structure of this formula, one from the Materials Project in space group I-42d."]}, "run_times": {"this_property": ["The learned potential PET-OMat, first guess at the structure, which DFT may not use (18 atoms): 13 s on 4 vCPUs (AMD EPYC).", "The learned potential PET-OMat, screening and relaxations of candidate slabs, 3 runs (at most 128 atoms): from 89 s (1 face) to 5.8 min (13 faces) on 16 vCPUs, summing to 9.4 min.", "r²SCAN+rVV10 single point, 24 runs: from 14 s (36 atoms, 4 k-points, cell with vacuum) to 13 min (108 atoms, 40 k-points, cell with vacuum) on 16 vCPUs, summing to 64 min.", "r²SCAN+rVV10 single point, 7 runs: from 22 s (18 atoms, 30 k-points) to 4.6 min (18 atoms, 440 k-points) on 4 vCPUs, summing to 10 min.", "r²SCAN+rVV10 relaxation in a fixed cell (36 atoms, 6 k-points, cell with vacuum, 7 steps): 5 s on one H100 GPU.", "r²SCAN+rVV10 relaxation in a fixed cell, 8 runs (cell with vacuum): from 76 s (36 atoms, 9 k-points, 9 steps) to 8.2 min (108 atoms, 6 k-points, 8 steps) on 16 vCPUs, summing to 28 min.", "r²SCAN+rVV10 single point with band energies, 4 runs (cell with vacuum): from 97 s (54 atoms, 6 k-points, bands at 17 k-points) to 8.7 min (108 atoms, 6 k-points, bands at 17 k-points) on 16 vCPUs (AMD EPYC), summing to 17 min.", "r²SCAN+rVV10 single point with band energies, 2 runs (18 atoms, bands at 1 k-point): 17 s (15 k-points) and 28 s (21 k-points) on 4 vCPUs.", "HSE06 single point with band energies (18 atoms, 21 k-points, bands at 3 k-points): 70 s on 16 vCPUs (AMD EPYC).", "HSE06 single point, 3 runs (cell with vacuum): from 6.1 min (36 atoms, 2 k-points) to 34 min (54 atoms, 2 k-points) on 16 vCPUs (AMD EPYC), summing to 67 min.", "HSE06 single point (72 atoms, 2 k-points, cell with vacuum): 12 min on 32 vCPUs (AMD EPYC).", "Together these used 57 vCPU-hours and 5 s of an H100.", "These runs were for 6 cuts of its faces together."]}}